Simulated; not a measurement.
{"formula": "Zr6TiIn", "space_group": "P4/mmm", "property": "Bader charges", "method": {"name": "r²SCAN, with Bader's analysis of the density", "program": "our DFT code", "known_error": "In our tests on over 100 crystals, our DFT code's and VASP's mean charges of an element differed by 0.01 e in the median, and by about 0.3 e at most, in perchlorates, where our DFT code's match a calculation with all the electrons."}, "notes": ["Sites are numbered by element in the order of the structure's list, and are given only where an element's atoms differ by 0.05 e or more.", "A Bader charge is not an oxidation state: in a salt it's usually smaller, and in an alloy it also counts how the atoms share the space.", "Our own script averages the atoms' charges, and gives any maximum of the density on a bond between two like atoms of a non-metal or metalloid to those atoms.", "Electrons between the atoms, as in an electride, count as an atom's unless the density has a maximum there."], "caution": "The crystal's structure or ground state is in some doubt; see the notes after the results.", "values": {"mean_charges_e": {"Zr": 0.21, "Ti": 0.21, "In": -1.48}, "charges_of_unlike_sites_e": {"Zr1": 0.21, "Zr2": 0.44, "Zr3": 0.16}, "mean_basin_volumes_Å3": {"Zr": 21.8, "Ti": 18.0, "In": 29.1}}, "structure": {"cell": {"a": 4.436, "c": 9.039}, "sites": [["Zr", "1a", 0, 0, 0], ["Zr", "1b", 0, 0, 0.5], ["Zr", "4i", 0, 0.5, 0.2442], ["Ti", "1c", 0.5, 0.5, 0], ["In", "1d", 0.5, 0.5, 0.5]], "relaxed_in": "r²SCAN", "starting_structure": "a calculated one from the Alexandria database"}, "ground_state": {"method": "r²SCAN", "program": "our DFT code", "energy_above_hull_meV_per_atom": 49, "magnetic_order": "antiferromagnetic"}, "notes_on_the_results": {"notes": ["The remaining notes are on the crystal's structure and ground state.", "DFT often gives a metal weak moments that the real one lacks, so this one's may not be real.", "In its magnetic order, a distortion strains the crystal by up to 0.4%, which is averaged out in the structure that is given."]}, "run_times": {"this_property": ["Our DFT code, r²SCAN single point with Bader charges (16 atoms, 256 k-points, spin-polarised): 69 s on 16 vCPUs (AMD EPYC)."]}}